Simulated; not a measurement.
{"step": "CH3NH* → CH3* + NH*", "face": "Rh(111)", "about": "Part of a network of reactions for the thermal atomic layer deposition of Rh on itself. The slab was cut from the crystal at rev-vdW-DF2's lattice (a = 3.811 Å), and is 6.6 Å thick, with its lowest 50% of atoms held. In rev-vdW-DF2's tests of this slab with Cl, CO and an adatom, a finer k-mesh than the energies' moved an energy of adsorption by up to 0.01 eV (0.6%), a wider cell (where the site was the same) by 0.04 eV (2.1%), and more held layers by 0.06 eV (3.0%), where the percentages are of those energies' mean size. The clean slab has no moment in rev-vdW-DF2, but r²SCAN+rVV10 has a magnetic state that is 3 meV an atom lower, which isn't used.", "method": "Plane-wave PAW DFT in our DFT code. rev-vdW-DF2 made the structures and vibrations, from starts that learned potentials proposed, and r²SCAN+rVV10, optB88-vdW and RPBE are single points on those structures. optB88-vdW is close kin to rev-vdW-DF2, so their agreement shows little, and RPBE has no dispersion, so it binds large fragments too weakly. A star marks what is adsorbed. Each fragment is alone in its cell on a clean face, where a film that grows is crowded and rough. Energies are electronic, with no zero-point energy unless they say so. The slab is Rh64, with its lowest 32 atoms held, in a cell of 1.01 nm² by 22.5 Å, with a dipole correction. Its k-mesh is 2×2 shifted for structures and 3×3 shifted for energies, which are extrapolated from a Gaussian smearing of 0.2 eV. Each energy had a search for lower electronic states. rev-vdW-DF2's also tested for a magnet, and the other methods have spin only where it found one. Wavenumbers are with the slab held still, so by the reduced mass the stretch of a bond to one of its atoms is too low, by up to about half where that atom is much the lighter. Reactants and products are each at their lowest found, and apart, from runs that aren't among those timed here. Atoms count as bonded within 1.22 times the sum of their covalent radii plus 0.1 Å, and hollows of different stacking aren't told apart.", "search": "The learned potential PET-MAD began 18 scans and 40 guesses with the bonds half made, and refined the lowest, which it also tried at 24 other places. Another learned potential climbed from 32 copies of the lowest tops. DFT tried 3 of the lowest paths, and a lower one may exist. Moves between sites and conformers are taken to be faster than the step. One calculator jumped between all these structures, which is the likely cause of any warning on its trajectory's energy.", "known_errors": ["Against 15 barriers of small molecules on Ru, Rh, Ir and NiAl, derived from measurements (three are those of functionals that match molecular beams, one of them RPBE), the mean absolute error was 0.41 eV (46% of the mean size) in rev-vdW-DF2, 0.50 (55%) in r²SCAN+rVV10, 0.35 (39%) in optB88-vdW and 0.16 (18%) in RPBE. On average rev-vdW-DF2 put the 7 from the gas 0.56 eV (77%) too low, the 5 splittings on the surface 0.29 eV (31%) too low and the 3 recombinations 0.28 eV (22%) too high. In rev-vdW-DF2, 29 differences between them of over 0.2 eV (0.87 on average) were 58% off, and 86% had the right sign. So rev-vdW-DF2 missed our pass mark (0.2 eV and 25%, with differences under 50% off and 85% right in sign). RPBE met it. Trends between faces are barely tested. No measured case had a halogen, a precursor or a large ligand, or was on Mo or a silicide.", "A random 162 steps were searched again on PET-MAD alone, about three times as hard and from another seed. In rev-vdW-DF2 its top was over 0.1 eV lower (about 14% of a typical barrier) in 24, and that much higher in 11. Only 10 of the lower ones were converged saddles that lead to the products, and those were at most 0.5 eV lower.", "As a test of the program alone, VASP made r²SCAN+rVV10 single points on the same structures for 1099 steps of smaller fragments without spin. Its barriers differed from our DFT code's by a mean 0.004 eV (0.6% of their mean size), and by at most 0.03."], "outcome": "The top is a saddle that was converged on DFT's forces, with a negative curvature along its mode. DFT relaxations from its two sides gave the structures before and after it. Those could stop at 0.05 eV/Å, so either may be a shelf and no true minimum.", "top_above_the_reactants_eV": {"rev-vdW-DF2": 1.44, "r²SCAN+rVV10": 1.47, "optB88-vdW": 1.48, "RPBE": 1.55, "range": "0.11 eV, 7% of their mean size (0.04 eV without RPBE)"}, "reaction_energy_eV": {"rev-vdW-DF2": -0.25, "r²SCAN+rVV10": -0.39, "optB88-vdW": -0.12, "RPBE": -0.01, "range": "0.38 eV, 197% of their mean size (0.27 eV without RPBE)", "signs": "too near zero to tell"}, "rates": {"about": "By transition-state theory, at kT/h over the highest in free energy of the top and the two sides, with no tunnelling, diffusion or count of equivalent paths. Where two fragments meet, a constant is per site, and is to be multiplied by both coverages. The adsorbate's atoms vibrate harmonically on a rigid slab, with imaginary modes and those under 50 cm⁻¹ raised to that, which understates the entropy of what is loosely bound.", "°C": [200, 300, 400], "forward": {"rev-vdW-DF2_zero_point_change_to_the_top_eV": -0.11, "rev-vdW-DF2_prefactor_over_the_top_at_300_°C_per_s": "7.7e+12", "log10_rate_constant_per_s": {"rev-vdW-DF2": [-1.4, 1.2, 3.0], "r²SCAN+rVV10": [-1.7, 0.9, 2.7], "optB88-vdW": [-1.8, 0.8, 2.7], "RPBE": [-2.5, 0.2, 2.2], "range": [1.1, 1.0, 0.8], "range_without_RPBE": [0.4, 0.4, 0.3]}}, "backward": {"rev-vdW-DF2_zero_point_change_to_the_top_eV": 0.06, "rev-vdW-DF2_prefactor_over_the_top_at_300_°C_per_s": "1.5e+13", "log10_rate_constant_per_s": {"rev-vdW-DF2": [-5.5, -2.2, 0.1], "r²SCAN+rVV10": [-7.4, -3.8, -1.2], "optB88-vdW": [-4.6, -1.5, 0.7], "RPBE": [-4.2, -1.1, 1.0], "range": [3.2, 2.7, 2.2], "range_without_RPBE": [2.8, 2.3, 1.9]}}}, "in_rev-vdW-DF2": {"apart": {"CH3NH*": "N to 2 Rh", "CH3*": "C to 3 Rh", "NH*": "N to 3 Rh"}, "along_the_path": {"before": {"eV_against_the_top_on_the_structures_mesh": -1.43, "parting_C1–N5_Å": 1.47, "bonded": "N to 2 Rh"}, "top": {"eV_against_the_top_on_the_structures_mesh": 0.0, "parting_C1–N5_Å": 1.92, "bonded": "C to 1 Rh; N to 3 Rh"}, "after": {"eV_against_the_top_on_the_structures_mesh": -1.41, "parting_C1–N5_Å": 2.73, "bonded": "C to 1 Rh; N to 3 Rh"}}, "at_the_top": {"bonds_to_the_slab_Å": {"C1–Rh(s)": [2.36], "N5–Rh(s)": [2.01, 2.02, 2.13]}, "own_bonds_Å": {"C1–H2": 1.09, "C1–H3": 1.09, "C1–H4": 1.1, "N5–H6": 1.03}, "bader_charge_e": -0.32, "bader_charges_e": {"C1": -0.04, "H2": 0.05, "H3": 0.05, "H4": 0.07, "N5": -0.85, "H6": 0.4}, "work_function_eV": {"clean": 5.43, "with_it": 4.67}, "d_band_centre_of_the_bonded_atoms_when_clean_eV": -1.77, "largest_move_of_a_slab_atom_Å": 0.14, "wavenumbers_cm-1": "565i 93 219 252 277 404 409 554 754 845 1042 1146 1369 1383 2880 3036 3121 3353", "structure_Å": "C1 0.00 0.00 2.49; H2 0.92 0.25 3.01; H3 -0.93 0.26 3.00; H4 0.00 -1.07 2.20; N5 0.00 1.58 1.39; H6 0.00 2.12 2.25; Rh(s) 0.01 -0.15 0.13; Rh(s) -1.37 2.23 0.07; Rh(s) 1.39 2.23 0.06"}}, "run_times": ["a search for a fragment's poses with the learned potential PET-MAD (70 atoms): 172 s on 16 vCPUs (AMD EPYC).", "a search for a step's saddles with the learned potential PET-MAD (70 atoms): 1,090 s on 16 vCPUs (AMD EPYC).", "rev-vdW-DF2 search for a saddle and its ends in our DFT code, with the learned potential PET-MAD choosing the steps (70 atoms): 719 s on 16 vCPUs (Intel Xeon).", "rev-vdW-DF2 relaxation of a slab in our DFT code (64 atoms): 27 s on 16 vCPUs (AMD EPYC).", "rev-vdW-DF2 single point on a slab in our DFT code, with a search for lower electronic states, 3 runs (64 to 70 atoms): 21 to 292 s each on 16 vCPUs (AMD EPYC).", "r²SCAN+rVV10 single point on a slab in our DFT code, with a search for lower electronic states, 2 runs (64 to 70 atoms): 103 to 186 s each on 16 vCPUs (AMD EPYC).", "optB88-vdW single point on a slab in our DFT code, with a search for lower electronic states, 2 runs (64 to 70 atoms): 43 to 100 s each on 16 vCPUs (AMD EPYC).", "RPBE single point on a slab in our DFT code, with a search for lower electronic states, 2 runs (64 to 70 atoms): 26 to 52 s each on 16 vCPUs (AMD EPYC).", "searches for saddles and their ends with a learned potential, and not DFT (70 atoms): 21 s on one shared H100.", "rev-vdW-DF2 force constants of an adsorbate by finite differences in our DFT code (70 atoms): 673 s on 16 vCPUs (AMD EPYC)."]}